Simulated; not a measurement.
{"formula": "VMn5Al4", "space_group": "P4/mmm", "property": "magnetic ground state among collinear orders", "method": {"name": "r²SCAN", "program": "dft", "known_error": "On metals of V to Ni other than oxides and halides in our tests, it told rightly whether a magnet has a net moment or is an antiferromagnet in 82 of 96, made strong magnets' net moments 14% too large on average, and gave moments to 13 of 22 that have no magnetic order. Its competing phases and elements may have used any of our builds. Put on one zero, their energies agreed within 0.13 meV per atom in nine of ten, but about one magnetic run in fifty ended in another state."}, "notes": ["The moments are spins alone, and a site's is that within a sphere whose radius is about 0.4 of its atom's shortest bond.", "A label such as Mn1 counts that element's sites, in the structure's order.", "Moments that are too large can reverse the polarisation's sign, as they do in iron.", "In our tests r²SCAN made most magnetic metals' net moments too large, a few by over half. A weak moment can be several times too large, and even a large one may not be real.", "r²SCAN's large moments on Mn made several metals' volumes over 5% too large in our tests."], "caution": "Some of these results are doubtful; see the notes after them.", "values": {"magnetic_order": "ferrimagnetic", "kind_of_order_is_decided_in_this_method": true, "net_moment_μB_per_formula_unit": 14.23, "magnetisation_T": 1.18, "site_moments_μB": {"V": -1.91, "Mn1": 3.31, "Mn2": 3.33, "Mn3": 3.34, "Al1": -0.1, "Al2": -0.09}, "spin_polarisation_at_fermi_level_percent": -22, "list_of_orders": [{"order": "the ground state's order (spins opposed in all of the Mn2–V pairs at 2.60 Å, none of the Mn1–Mn3 pairs at 2.97 Å, none of the Mn2–Mn3 pairs at 3.04 Å and none of the Mn1–Mn2 pairs at 6.01 Å)", "energy_meV_per_magnetic_atom": 0}, {"order": "spins opposed in all of the Mn2–V pairs at 2.60 Å, all of the Mn1–Mn3 pairs at 2.97 Å, none of the Mn2–Mn3 pairs at 3.04 Å and all of the Mn1–Mn2 pairs at 6.01 Å", "energy_meV_per_magnetic_atom": 42}, {"order": "spins opposed in all of the Mn2–V pairs at 2.60 Å, half of the Mn1–Mn3 pairs at 2.97 Å, half of the Mn2–Mn3 pairs at 3.04 Å and none of the Mn1–Mn2 pairs at 6.01 Å", "energy_meV_per_magnetic_atom": 43}]}, "structure": {"cell": {"a": 3.071, "c": 14.857}, "sites": [["V", "1a", 0, 0, 0], ["Mn", "1d", 0.5, 0.5, 0.5], ["Mn", "2h", 0.5, 0.5, 0.0958], ["Mn", "2h", 0.5, 0.5, 0.3001], ["Al", "2g", 0, 0, 0.198], ["Al", "2g", 0, 0, 0.4001]], "relaxed_in": "r²SCAN", "starting_structure": "a calculated one from the Alexandria database"}, "ground_state": {"method": "r²SCAN", "program": "dft", "energy_above_hull_meV_per_atom": 51}, "notes_on_the_results": {"notes": ["By their coarse meshes of k-points, the list's energies can be several meV off.", "The polarisation is averaged over about 0.1 eV, and is negative since it favours the minority spin.", "Spins are opposed in all of the Mn2–V pairs at 2.60 Å and in none of the Mn2–Mn2 pairs at 2.85 Å.", "This is the lowest state found from 33 collinear starts. The list's distances and energies, per V or Mn atom, are from rougher runs with fewer k-points, on the structure relaxed from parallel spins. Some spins of a parallel start turned over by themselves, so there is no relaxed parallel state to compare with. The list leaves out further states, from +55 up."]}}